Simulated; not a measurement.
{"property": "core-level binding energies and their shifts (XPS)", "surface": "bare Rh(111)", "species": "HCl (hydrogen chloride), after a reaction on the surface. It is split into Cl (bonded to the surface's Rh) and H (bonded to the surface's Rh). Within the adsorbate 1 Cl–H bond opened.", "structure_from": "r²SCAN+rVV10 in our DFT code relaxed it, after a search with a learned potential. That search was for the whole adsorbate and met this product on the way, so other products may lie lower, and the barrier to it wasn't calculated. In that functional it lies at -2.08 eV from the clean slab and the free adsorbate.", "series": ["Core levels of the products of the adsorption of the hydrides of Si, P, S and Cl on bare Rh(111), changing the element", "Core levels of the products of the adsorption of the hydrogen halides on bare Rh(111), changing the halogen", "Core levels of the products of the adsorption of chlorinating gases on bare Rh(111), changing the gas", "Core levels of the products of the adsorption of HCl on the close-packed faces of bare metals, changing the metal"], "slab": "The slab was cut from the bulk crystal, with 4 atomic layers. The lowest 2 are held at the bulk's places. Here its cell has 64 Rh, Cl and H in all, on 0.99 nm², which makes 1.01 of the added species per nm².", "definition": "A binding energy is the energy that takes one electron out of that atom's core shell, with the other electrons relaxed and the nuclei held, as in the main line of an X-ray photoelectron spectrum (XPS). It counts from the Fermi level. For a shift from a gas, the clean face's work function is added. A shift is this line less the other, so that a positive one is a higher binding energy. Its initial-state part is the change in the depth of the shell's Kohn–Sham level without a hole, and its final-state part is the rest, which is negative where the hole is better screened. Satellites, multiplets and vibrations are left out.", "method": "Plane-wave PAW DFT in VASP 6.6.1, in r²SCAN, RPBE and PBEsol, all on that one structure, with a cutoff of 450 eV, real-space projectors, Gaussian smearing of 0.15 eV, a Γ-centred 3×3 mesh, and the Coulomb kernel cut off across the vacuum. The PAW files are Rh, Cl_GW and H. Each energy is the difference of two self-consistent total energies, with and without the hole (ΔSCF). The hole is spherical and has no spin, and the rest of the core is frozen. The runs have no spin. The electron goes to the Fermi level. Our own classical correction, for a charge and its mirror image with the calculated dipole, takes out the repulsion of the hole's periodic images. Charges are Bader's, from critic2, and count the hole's own. They're only a rough guide to a shift, since a hole makes its atom's basin swell, and the border between two atoms of one element moves easily. So a species' gain of Bader electrons overstates what the hole draws from the slab, most of all where its atom is bonded to the surface. A bond here is a distance within about 0.4 Å of the sum of two covalent radii.", "scale": "The calculation gives only differences, so each functional is made to match one measured line of each element, which no shift depends on: Cl 2p3/2 at 207.39 eV in HCl gas (as given by Beach, 1985); Rh 3d5/2 at 307.2 eV from the Fermi level in rhodium (as given by the X-Ray Data Booklet).", "known_errors": "Our lab check was on faces of metals, clean and with atoms or small molecules. r²SCAN missed 19 measured shifts of the substrate's own top atoms by 0.07 eV on average, or 20% of their mean size (RPBE by 0.06 eV and PBEsol by 0.06 eV), and by 0.1 at most, and had the right sign in 15 of the 15 of 0.2 eV or more. It missed 34 binding energies by 0.20 eV on average, or 0.05% (RPBE by 0.26 eV and PBEsol by 0.27 eV), and by 0.7 at most. In a change of those from one species or surface to another it missed by 0.29 eV, or 23% of the changes' mean size. That met our own marks. On the molecules by which we chose the PAW files, r²SCAN's shifts differed on average from those of all-electron PySCF, whose whole core relaxes, by 0.09 eV for Cl (3%; 7 molecules; 0.03 eV in the final-state part alone). No all-electron calculation has tested the frozen core of Rh. In tests on Al, Cu or Ru, a line moved by 0.02 eV on average and 0.07 at most with the holes twice as far apart, at the same coverage (6 holes, in PBEsol); by 0.01 eV on average and 0.02 at most with a finer k-mesh (6 holes, in PBEsol); by 0.04 eV on average and 0.14 at most with a cutoff of 600 eV and exact projectors (6 holes, in r²SCAN). At the top of a tall species the holes' distance moved one by 0.11 eV. No thicker slab of a metal was tested. No shift of a surface species from a free molecule was checked against measurements, and such a one also has the error of the face's vacuum level. The lines are for this coverage, and include the field of the species in the other cells. In three PBEsol tests outside metals, a quarter of the coverage moved a line by 0.14 to 0.37 eV, or 14 to 27% of the species' change to the vacuum level. A line also depends on its structure: bonds 0.02 Å shorter moved one molecule's Hf 4f by 0.22 eV.", "substrate": {"about": "Its own lines are of a hole in a supercell of 64 atoms of the bulk crystal, at the slab's calculated lattice. The scales' crystals have lattices of their own, so even a pure metal's line can differ a little from the one that sets its scale.", "binding_energy_eV": {"Rh 3d5/2": {"r²SCAN": 307.22, "RPBE": 307.22, "PBEsol": 307.22}}, "clean_face's_work_function_eV": {"r²SCAN": 5.14, "RPBE": 4.97, "PBEsol": 5.29}, "work_function_with_the_species_in_r²SCAN_eV": 5.25}, "lines": [{"line": "Cl 2p3/2", "atom": "Cl1", "which_is": "Cl, bonded to 3 Rh of the surface", "atoms_like_it_with_itself": 1, "bond_lengths_ang": {"surface Rh": [2.41, 2.42, 2.42]}, "height_over_the_clean_face's_outermost_heavy_atom_ang": 1.9, "binding_energy_eV": {"r²SCAN": 198.64, "RPBE": 198.73, "PBEsol": 198.77}, "shifts": [{"from": "free HCl's Cl bonded to H", "eV": {"r²SCAN": -3.62, "RPBE": -3.69, "PBEsol": -3.33}, "initial-state_part_in_r²SCAN_eV": 1.05, "final-state_part_in_r²SCAN_eV": -4.67}], "in_r²SCAN": {"bader_charge_without_and_with_the_hole_e": [-0.4, -0.01], "species'_gain_of_bader_electrons_with_the_hole": 0.61, "correction_for_the_hole's_images_already_included_eV": -0.01}}, {"line": "Rh 3d5/2", "atom": "Rh2", "which_is": "surface Rh bonded to 9 Rh, and to Cl of the species", "atoms_like_it_with_itself": 3, "bond_lengths_ang": {"Rh": "2.62 to 2.77", "species Cl": [2.41]}, "height_over_the_clean_face's_outermost_heavy_atom_ang": 0.0, "binding_energy_eV": {"r²SCAN": 306.88, "RPBE": 306.88, "PBEsol": 306.89}, "shifts": [{"from": "the substrate's own line", "eV": {"r²SCAN": -0.34, "RPBE": -0.34, "PBEsol": -0.33}, "initial-state_part_in_r²SCAN_eV": -0.39, "final-state_part_in_r²SCAN_eV": 0.05}], "in_r²SCAN": {"bader_charge_without_and_with_the_hole_e": [0.06, -0.06], "correction_for_the_hole's_images_already_included_eV": 0.0}}, {"line": "Rh 3d5/2", "atom": "Rh3", "which_is": "surface Rh bonded to H and 9 Rh", "atoms_like_it_with_itself": 3, "bond_lengths_ang": {"H": [1.84], "Rh": "2.63 to 2.73"}, "height_over_the_clean_face's_outermost_heavy_atom_ang": 0.0, "binding_energy_eV": {"r²SCAN": 306.8, "RPBE": 306.8, "PBEsol": 306.79}, "shifts": [{"from": "the substrate's own line", "eV": {"r²SCAN": -0.42, "RPBE": -0.42, "PBEsol": -0.43}, "initial-state_part_in_r²SCAN_eV": -0.46, "final-state_part_in_r²SCAN_eV": 0.04}], "in_r²SCAN": {"bader_charge_without_and_with_the_hole_e": [0.0, -0.12], "range_of_the_like_atoms'_initial-state_shifts_from_this_one_eV": [-0.1, 0.01], "correction_for_the_hole's_images_already_included_eV": 0.0}}], "agreement_of_the_functionals": {"shifts_whose_sign_they_agree_on": 3, "shifts_whose_sign_they_disagree_on": 0, "their_mean_span": "0.13 eV, or 9% of the shifts' mean size"}, "clean_face's_top_atoms'_binding_energies_in_r²SCAN_eV": ["Rh bonded to 9 Rh, 0.0 Å deep: 306.79", "Rh bonded to 12 Rh, 2.2 Å deep: 307.41"], "structure": {"about": "In Å, with z along the outward normal. The atoms with lines are numbered, and the rest of the species and the slab's nearest atoms follow.", "cell_ang": [[10.714, 0.0, 0.0], [-5.357, 9.279, 0.0], [0.0, 0.0, 19.0]], "atoms": ["Cl1 0.00 0.00 0.00", "Rh2 -1.38 0.79 -1.82", "Rh3 -4.04 -3.89 -1.82", "H -2.65 -3.12 -0.88", "Rh 0.02 -1.59 -1.83", "Rh 1.39 0.78 -1.82", "Rh -2.65 1.52 -3.99", "Rh -5.36 -6.16 -1.86", "Rh -2.68 3.09 -1.86", "Rh -6.69 -3.88 -1.86", "Rh -4.02 0.76 -1.86", "Rh -4.01 -5.43 -4.01", "Rh -5.35 -3.11 -4.01", "Rh -2.67 -3.10 -4.00", "Rh -5.36 -1.55 -1.86", "Rh -2.66 -6.20 -1.86", "Rh -2.71 -1.55 -1.82", "Rh -1.33 -0.79 -4.01", "Rh 0.01 1.53 -4.01", "Rh -1.31 -3.91 -1.82"]}, "run_times": ["the ground state of a slab in VASP, in PBEsol and then RPBE and then r²SCAN (66 atoms): 1,793 s on 16 vCPUs (AMD EPYC).", "a core hole of a slab in VASP, in PBEsol and then RPBE and then r²SCAN, 3 runs (66 atoms): 1,791 to 2,355 s each on 16 vCPUs (AMD EPYC, Intel Xeon)."]}